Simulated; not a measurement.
{"property": "capture of carriers at a defect's level", "host": "α-Al₂O₃", "formula": "Al2O3", "space_group": "R-3c", "defect": "Hg on a site of Al", "symbol": "Hg_Al", "level": "(0/-1)", "series": ["Capture at the levels of Hg_Al in α-Al₂O₃", "Capture at the (0/-1) level of Hg_Al in α-Al₂O₃, alone and with a neighbouring defect", "Capture at the (0/-1) level of defects on a site of Al in α-Al₂O₃", "Capture at the (0/-1) level of Hg on a cation's site, in several hosts"], "method": "Every value is calculated by DFT, and not measured, in our plane-wave PAW DFT code. Each is under its method's name: the screened hybrid HSE06; DD-r²SCAN, which is r²SCAN with a share of 1/ε∞ = 0.322 of unscreened exact exchange; the middle-range hybrid HISS; or plain r²SCAN, whose gap is too narrow. The cell has 190 sites, on r²SCAN's lattice, with one mean-value k-point and smooth cutoffs centred on 510 eV (HSE06 and HISS) and 540 eV (DD-r²SCAN and r²SCAN). Each charge's start came from a search of many sites, shapes and spins in r²SCAN and HSE06. HSE06 relaxed those starts. To find two states that a downhill path joins, one charge's structure is then given the other charge and relaxed. Each method relaxed both states at those spins, and followed each along the line through the minima, with closed shells kept unpolarised. Lower electronic states were searched for at both minima's structures, and not at the other points. The points take a looser SCF tolerance than the default, which moved a test's energy by under 0.2 meV. Where the carrier leaves its orbital on the defect, the difference of the two curves is extended as a straight line. Levels have Kumagai and Oba's correction (Phys. Rev. B 89, 195205), and count from that method's own band edges. The ions beyond the cell are added, as a second vibration that a point charge displaces, to the relaxation energies, Huang–Rhys factors, light, barriers and cross-sections. Cross-sections follow Alkauskas, Yan and Van de Walle (Phys. Rev. B 90, 075202), on each method's anharmonic curves. All take HSE06's electron–phonon coupling with the bands within 26 meV of the edge, uncorrected for the cell's charge, and a point charge's Sommerfeld factor at HSE06's harmonic mean mass. That analysis is by our own code. There is no spin–orbit coupling, dispersion term, vibrational entropy or narrowing of the gap by vibrations.", "lab_check": {"result": "This kind missed most of the marks that were set before it was compared with measurements. Only its levels passed. The figures are HSE06's, mostly for Si, Ge and GaN, and no gate oxide or silicon nitride was checked.", "levels": "Passed in HSE06 and DD-r²SCAN, and missed in the other two. 55 of 57 were found, and missed by 0.13 eV on average (10% of the gap), and by up to 0.67. DD-r²SCAN's missed by 0.13, HISS's by 0.18 and r²SCAN's by 0.28. Differences within a host missed by 0.14 eV, which is 90% of their mean size, though those over 0.2 eV had the right sign in 93% of pairs. The only three in oxides (Ga₂O₃ and ZnO) were all about 0.4 eV too shallow (34 to 71% of their depth). HSE06's gaps of GaN and AlN are 8% too narrow, and the other hybrids' 5 to 16% too wide. Oxides' gaps may be further off.", "relaxation_energies": "Missed. 20 were too large by 0.17 eV on average (53% of the measured mean), as an offset and not a factor, and the other hybrids' were larger still. In GaN about 0.07 eV of that comes from how the measured ones are defined. Changes within a host were good to 28%, and those over 0.1 eV had the right sign in 96% of pairs. Ten phonon energies were 37% too low, largely as they leave out the ions beyond the cell.", "light": "Missed. All 16 energies were too low, by 0.45 eV on average (17%; DD-r²SCAN's missed by 12% and HISS's by 11%) and by up to 1.3 in ZnO, though changes over 0.2 eV within a host all had the right sign. Ten widths in GaN were within 11% on average, but their order was unreliable.", "cross_sections": "Missed badly. 30 of 44 got a value. The 16 that release under three times their relaxation energy were off by a median factor of 10, and by up to 10⁵. The other 14 were off by a median factor of about 6,000, and by up to 10¹⁰ or more, nearly all too low, as were all 7 at attractive centres.", "barriers": "Missed. The cross-sections' own had a value for only 11, which missed by 0.02 eV on average, or as much as their size. Of the 16 classical barriers on the curves, 8 were under 0.1 eV, and the rest were 0.12 to 2.3 eV. So a high barrier or a small cross-section here doesn't show that the real capture is slow."}, "known_error": "A random sample, of 69 levels of 25 defects, was repeated in HSE06 in a cell about twice as large, at one k-point. In gaps over 2 eV the levels moved by 0.3% of the gap on average, the relaxation energies by 1.5% of their mean and the barriers by 5% of theirs. In narrower gaps those were 1.3%, 7% and 27%, the last mostly in a few cases. Cross-sections typically moved under twofold, but at worst by over 10⁵ (in Ge). By the later, fuller set of those repeats, about one in nine distances between the minima, and one in seven Huang–Rhys factors, moved by 10% or more. Searching 26 crossings in all coordinates changed their barriers by about 20% of their mean, and lowered 5 by over 0.1 eV. In a small cell, VASP's HSE06 repeated 172 sums of the two relaxation energies to 0.3% of their mean in the wider gaps, and to 0.5% in the narrower. In one more it ended in another electronic state, and was 55% higher. A barrier that rests on an extended curve is rough. Searching 47 defects again, with three times the random moves, found a state that was over 0.1 eV lower at 5 of their 154 stable charges (3%), all in oxides.", "definitions": "Q is the mass-weighted distance along the straight line from the higher charge's minimum (x = 0) to the lower's (x = 1). A charge's relaxation energy is its energy at the other's structure above its own minimum. Its phonon energy is from the cell's curvature along Q about that minimum, and its Huang–Rhys factor counts the phonons in its relaxation. A barrier on the curves is the least classical energy at which the two states meet, with the carrier at its band's edge. Tunnelling or a crossing off the line can make a real activation energy far lower, and a repulsive centre's field adds to it. Marcus's is (released − λ)²/4λ, for the mean relaxation energy λ, where the two are within twofold. A capture is inverted if it releases more than the final charge's relaxation energy. Light's energies are vertical ones, between the level and that band's edge. They're given where they lie in the gap and both charges keep the carrier on the defect, and don't show that it glows. A width is at half height, for a Gaussian. It takes one vibration along the line for all those in the cell, and so is narrower than they would give wherever soft and stiff ones both take part. A cross-section is for direct capture by many phonons alone, into one final structure, and is the coefficient over √(3kT/m), with the density-of-states mass. It leaves out capture through excited or hydrogen-like states, other vibrations, Auger capture and light, so a real one can be far larger. The carrier is taken to be in its band, though many oxides trap holes by themselves. A host's atom between the sites, with an empty site beside it, has sometimes just swung aside by about 1 Å, with its bonds whole. A small v is a vacancy.", "notes_with_values_in_HSE06_unless_they_name_another_method": ["Some of these results are doubtful; see the notes after them."], "band_gap_eV": {"HSE06": 8.11, "DD-r²SCAN": 10.15, "HISS": 9.45, "r²SCAN": 7.15}, "level_above_valence_band_eV": {"HSE06": 1.85, "DD-r²SCAN": 2.65, "HISS": 2.23, "r²SCAN": 1.36}, "distance_between_the_minima_u½Å": {"HSE06": 4.07, "DD-r²SCAN": 4.21, "HISS": 4.32, "r²SCAN": 3.75}, "longest_move_of_an_atom_Å": {"HSE06": 0.26, "DD-r²SCAN": 0.27, "HISS": 0.28, "r²SCAN": 0.24}, "part_of_each_relaxation_energy_from_ions_beyond_the_cell_eV": 0.39, "states": [{"charge": 0, "net_spin_μB": 1, "structure_in_HSE06": "One Hg lies on a 6-fold site of Al, with 6 O at 2.04 to 2.33 Å.", "relaxation_energy_eV": {"HSE06": 1.09, "DD-r²SCAN": 1.22, "HISS": 1.26, "r²SCAN": 0.91}, "phonon_energy_meV": {"HSE06": 21, "DD-r²SCAN": 22, "HISS": 22, "r²SCAN": 20}, "Huang_Rhys_factor": {"HSE06": 37.0, "DD-r²SCAN": 41.0, "HISS": 43.0, "r²SCAN": 30.0}}, {"charge": -1, "net_spin_μB": 0, "structure_in_HSE06": "One Hg lies 0.46 Å from a 6-fold site of Al, with 6 O at 2.06 to 2.46 Å.", "relaxation_energy_eV": {"HSE06": 1.24, "DD-r²SCAN": 1.38, "HISS": 1.43, "r²SCAN": 1.1}, "phonon_energy_meV": {"HSE06": 20, "DD-r²SCAN": 21, "HISS": 21, "r²SCAN": 20}, "Huang_Rhys_factor": {"HSE06": 46.0, "DD-r²SCAN": 51.0, "HISS": 53.0, "r²SCAN": 39.0}}], "electron_capture": {"reaction": "Hg_Al(0) + e⁻ → Hg_Al(-1)", "centre": "neutral", "energy_released_eV": {"HSE06": 6.26, "DD-r²SCAN": 7.5, "HISS": 7.22, "r²SCAN": 5.79}, "barrier_on_the_curves_eV": {"HSE06": "over 2.5", "DD-r²SCAN": "over 2.5", "HISS": "over 2.5", "r²SCAN": "over 2.5"}, "Marcus's_barrier_eV": {"HSE06": "over 2.5", "DD-r²SCAN": "over 2.5", "HISS": "over 2.5", "r²SCAN": "over 2.5"}, "emitted_light_eV": {"HSE06": 5.02, "DD-r²SCAN": 6.12, "HISS": 5.79, "r²SCAN": 4.7}, "its_width_at_0_K_eV": {"HSE06": 0.58, "DD-r²SCAN": 0.6, "HISS": 0.61, "r²SCAN": 0.57}, "absorbed_light_that_frees_the_carrier_eV": {"HSE06": 7.35, "DD-r²SCAN": 8.72, "HISS": 8.48, "r²SCAN": 6.7}, "doubts_on_the_cross_section": "In HSE06 the capture releases over three times its relaxation energy, where one vibration gives far too little, and other routes usually take over. The coupling along the line is very weak, as it is where symmetry forbids it, so other vibrations, or a band just past the edge, may carry the capture.", "direct_multiphonon_cross_section_at_300_K_cm²": {"HSE06": "under 1e-24", "DD-r²SCAN": "under 1e-24", "HISS": "under 1e-24", "r²SCAN": "under 1e-24"}, "in_HSE06": {"coupling_eV_per_u½Å": 0.0009, "coupling_taken_at": "Hg_Al(0)", "Sommerfeld_factor_at_300_K": 1.0}}, "hole_capture": {"reaction": "Hg_Al(-1) + h⁺ → Hg_Al(0)", "centre": "attractive", "energy_released_eV": {"HSE06": 1.85, "DD-r²SCAN": 2.65, "HISS": 2.23, "r²SCAN": 1.36}, "barrier_rests_on_an_extended_curve_in": "HSE06, DD-r²SCAN, HISS and r²SCAN", "barrier_on_the_curves_eV": {"r²SCAN": 0.05}, "Marcus's_barrier_eV": {"HSE06": 0.1, "DD-r²SCAN": 0.35, "HISS": 0.14, "r²SCAN": 0.03}, "emitted_light_eV": {"HSE06": 0.76, "DD-r²SCAN": 1.43, "HISS": 0.96, "r²SCAN": 0.45}, "its_width_at_0_K_eV": {"DD-r²SCAN": 0.55, "HISS": 0.56}, "absorbed_light_that_frees_the_carrier_eV": {"HSE06": 3.1, "DD-r²SCAN": 4.03, "HISS": 3.65, "r²SCAN": 2.45}, "doubts_on_the_cross_section": "The coupling along the line is very weak, as it is where symmetry forbids it, so other vibrations, or a band just past the edge, may carry the capture. An attractive centre often captures much faster through its hydrogen-like states.", "direct_multiphonon_cross_section_at_300_K_cm²": {"HSE06": 2.6e-18, "DD-r²SCAN": 3.5e-21, "HISS": 4.5e-19, "r²SCAN": 1.3e-17}, "its_range_among_the_hybrids_in_decades": 2.9, "in_HSE06": {"coupling_eV_per_u½Å": 0.0003, "coupling_taken_at": "Hg_Al(0)", "Sommerfeld_factor_at_300_K": 15.0, "coefficient_at_300_K_cm³_per_s": 2.1e-11, "cross_section_cm²": {"150 K": 3e-18, "450 K": 2.9e-18}, "its_activation_energy_near_300_K_eV": 0.0}}, "agreement_between_methods": {"the_level_lies": {"in the gap's lower half": "HSE06, DD-r²SCAN, HISS and r²SCAN"}, "the_lower_barrier_on_the_curves_is": {"the hole's": "HSE06, DD-r²SCAN, HISS and r²SCAN"}, "the_electron's_capture_is": {"inverted": "HSE06, DD-r²SCAN, HISS and r²SCAN"}, "the_hole's_capture_is": {"inverted": "HSE06, DD-r²SCAN, HISS and r²SCAN"}, "range_of_λ_among_the_hybrids_as_percent_of_its_mean": 14}, "atoms_in_HSE06": {"orbital_that_takes_the_carrier": "By Löwdin's projections at x = 0.5 and one k-point, which can make like atoms differ, it has 21% on Hg1 (mostly d), 17% on O1 (mostly p), 16% on O2 (mostly p), 16% on O5 (mostly p) and 16% on O4 (mostly p), and 1% on the half of the atoms that is furthest from the defect.", "bonds_and_near_distances_that_change_most_Å_from_0_to_-1": ["O4–Hg1 2.215 → 2.459", "O5–Hg1 2.216 → 2.459", "O6–Hg1 2.328 → 2.459", "O7–Al2 1.961 → 2.054", "O5–Al1 1.997 → 1.907", "Al1–O4 1.992 → 1.907"], "columns": "atom | place at x = 0, in Å from the defect's middle | move to x = 1, in Å | moments at x = 0 and 1, in μB | Bader charges likewise", "nearest_atoms": ["Hg1 | 0.00 0.00 0.00 | 0.01 0.01 -0.26 | 0.25 0.00 | 1.31 1.11", "O1 | -1.04 1.61 -0.71 | -0.07 0.08 0.03 | 0.16 0.00 | -1.46 -1.57", "O2 | 1.92 0.14 -0.70 | 0.11 -0.01 0.03 | 0.16 0.00 | -1.46 -1.57", "O3 | -0.88 -1.78 -0.71 | -0.02 -0.02 0.03 | -0.01 0.00 | -1.59 -1.57", "O4 | -1.53 0.07 1.60 | -0.02 -0.02 0.04 | 0.17 0.00 | -1.51 -1.67", "O5 | 0.74 -1.35 1.60 | 0.01 -0.01 0.04 | 0.17 0.00 | -1.50 -1.67", "O6 | 0.86 1.35 1.69 | -0.03 -0.01 -0.05 | -0.01 0.00 | -1.65 -1.67", "Al1 | 0.03 0.04 2.84 | -0.02 -0.03 -0.10 | 0.00 0.00 | 2.59 2.59", "Al2 | -2.42 1.43 0.68 | 0.04 -0.04 0.04 | 0.00 0.00 | 2.59 2.59", "O7 | -3.15 2.68 -0.65 | -0.06 0.02 0.02 | 0.02 0.00 | -1.71 -1.72"]}, "curves_in_HSE06": {"columns": "x | Q in u½Å | the cell's energy in eV above its own minimum, of Hg_Al(0) | of Hg_Al(-1). Brackets mark a point that the curve leaves out, as one charge's electrons are changing their state there or before it, and a dash one that wasn't obtained.", "points": ["-1.47 | -6.00 | 2.631 | 6.102", "-1.13 | -4.60 | 1.431 | 4.324", "-0.78 | -3.18 | 0.631 | 2.901", "-0.42 | -1.70 | 0.167 | 1.770", "0.00 | 0.00 | 0.000 | 0.848", "0.25 | 1.02 | 0.051 | 0.469", "0.50 | 2.03 | 0.193 | 0.206", "0.75 | 3.05 | 0.414 | 0.051", "1.00 | 4.07 | (0.699) | 0.000", "1.41 | 5.75 | (1.208) | 0.137", "1.87 | 7.59 | (1.972) | 0.599", "2.33 | 9.47 | (2.941) | 1.401", "2.81 | 11.43 | – | 2.604"]}, "host_crystal": {"primitive_cell_Å": ["-4.7596 0.0000 0.0000", "2.3798 -4.1219 0.0000", "-2.3798 1.3740 4.3321"], "supercell_matrix": [[-2, -3, -1], [0, 2, -1], [3, 0, -1]], "nearest_image_Å": 12.7, "means_over_directions_in_r²SCAN": {"optical_permittivity": 3.1, "static_permittivity": 10.1, "mean_longitudinal_optical_phonon_meV": 108}, "masses_of_one_band_and_valley_in_HSE06": {"electron": {"density_of_states": 0.38, "harmonic_mean": 0.38}, "hole": {"density_of_states": 2.1, "harmonic_mean": 0.9}}}, "notes_on_the_results": {"notes_with_values_in_HSE06_unless_they_name_another_method": ["In HSE06 and r²SCAN the carrier changes its orbital on the defect between the minima. The curves keep to one orbital, so barriers beyond that change are less sure."]}, "run_times": ["HSE06 relaxation and search for lower electronic states in our DFT code, 3 runs (190 atoms): 17 to 33 s each on one H100.", "HSE06 in our DFT code: both charges' relaxations, the points of both curves, and the searches for lower electronic states (190 atoms): 202 s on one H100.", "HSE06 relaxation of the perfect supercell, and band edges in the primitive cell, in our DFT code (190 atoms): 22 s on one H200.", "HSE06 electron–phonon couplings with the band edges in our DFT code (190 atoms): 113 s on one H100.", "DD-r²SCAN in our DFT code: both charges' relaxations, the points of both curves, and the searches for lower electronic states (190 atoms): 187 s on one H100.", "DD-r²SCAN relaxation of the perfect supercell, and band edges in the primitive cell, in our DFT code (190 atoms): 14 s on one H200.", "HISS in our DFT code: both charges' relaxations, the points of both curves, and the searches for lower electronic states (190 atoms): 267 s on one H100.", "HISS relaxation of the perfect supercell, and band edges in the primitive cell, in our DFT code (190 atoms): 28 s on one H200.", "r²SCAN in our DFT code: both charges' relaxations, the points of both curves, and the searches for lower electronic states (190 atoms): 652 s on 32 vCPUs (AMD EPYC 9755).", "r²SCAN relaxation of the perfect supercell, and band edges in the primitive cell, in our DFT code (190 atoms): 12 s on 32 vCPUs (AMD EPYC)."]}